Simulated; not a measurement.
{"formula": "BiCuPdSe3", "space_group": "P2_12_12_1", "property": "point defect", "of": {"defect": "Mg on Cu's site"}, "method": {"name": "r²SCAN supercell at one k-point, searched from several starting structures in PBEsol, corrected for its size, and set against HSE06's band edges", "program": "VASP 6.6.1, with our DFT code for the band edges and the permittivity, and pydefect 0.10.1 for the correction"}, "notes": ["Only the nearest neighbours are listed, so longer bonds may be left out.", "The remaining notes are on the crystal's structure and ground state.", "r²SCAN puts Cu's and Ag's filled d levels too high, so such a compound's gap is typically 0.6 to 1.1 eV too narrow, and can close."], "caution": "Some of these results are doubtful; see the notes after them.", "structure": {"cell": {"a": 5.125, "b": 8.054, "c": 13.437}, "sites": [["Bi", "4a", 0.0879, 0.1216, 0.1326], ["Cu", "4a", 0.0301, 0.1147, 0.4393], ["Pd", "4a", 0.0068, 0.6342, 0.7503], ["Se", "4a", 0.2284, 0.1331, 0.9124], ["Se", "4a", 0.2331, 0.6331, 0.9142], ["Se", "4a", 0.2463, 0.3822, 0.7026]], "relaxed_in": "r²SCAN", "starting_structure": "a measured one from the Crystallography Open Database"}, "values": {"host_band_gap_eV": 1.0, "stable_charges": [1, 0], "further_charges_may_be_stable": true, "transition_levels": [{"charges": "+1/0", "above_valence_band_eV": 1.0, "below_conduction_band_eV": 0.01, "kind": "shallow donor"}], "formation_energy_with_fermi_level_at_valence_band_top_eV": {"+1": -0.05, "0": 0.95}, "formation_energy_with_fermi_level_in_mid_gap_eV": 0.45, "growth_for_these_energies": {"favours_the_defect": "most", "chemical_potentials_from_elements_at_0_K_eV": {"Mg": -2.52, "Cu": -0.15}, "in_equilibrium_with": ["solid Bi₂Se₃ from the Materials Project", "solid PdSe from the Materials Project", "solid BiPdSe from the Materials Project", "solid MgSe from the Materials Project"]}}, "ground_state": {"method": "r²SCAN", "program": "our DFT code", "energy_above_hull_meV_per_atom": 0, "magnetic_order": "none"}, "notes_on_the_results": {"notes": ["Charges from +1 to −1 were calculated, in a supercell of 48 atoms whose images lie 9.5 Å apart. There, at one mean-value k-point, away from Γ, VASP relaxed ten defect structures with PBEsol, and then, with r²SCAN, the best at each charge that the defect held. A relaxation stops, often at its first step in the second functional, once it is predicted to gain under 4 meV more in the first or 8 meV in the second, and that gain is counted. One that runs out of steps may have up to 50 meV left. The size correction (after Kumagai and Oba) uses a static permittivity of 29 to 35 by axis, from our DFT code's perturbation theory with r²SCAN. That functional gives this crystal a direct gap of only 0.53 eV, so the permittivity is a rough one, from a coarse k-mesh that avoids the points of high symmetry.", "Aligned by the mean electrostatic potential, HSE06's valence-band top lies 0.43 eV below r²SCAN's, and its conduction-band bottom 0.09 eV above r²SCAN's, whose gap is 0.48 eV with the supercell's settings. These values leave out spin–orbit coupling, which narrows the ground state's gap by 0.09 eV. Unless it is said below, a deep level stays put while those edges move, so its depth changes by that edge's shift.", "The level (+1/0) is shallow: no deeper state of its electron was found by a search that began in PBEsol, and a hydrogen-like model with a calculated band mass of 0.39 free-electron masses binds it by under 0.01 eV.", "At a charge of +1, it has 4 Se at 2.53 Å, where Cu had 4 Se at 2.39 Å.", "This method can miss carriers that trap themselves on low-spin Co in its oxides, so it may miss one on Pd here, and a shallow level may in truth be deep. At a charge of −1 the extra electrons spread widely from each of the search's usual starting structures that settled in PBEsol, whose conduction band lies too low. So four distorted starting structures were relaxed again at a k-point where that band lies 0.12 eV higher. None gave a settled structure with those electrons localised in the gap. A DX centre isn't ruled out.", "With the Fermi level less than 0.05 eV above the valence-band top its energy is below zero, so it would form until it had pushed the Fermi level back.", "The remaining notes are on the crystal's structure and ground state.", "The ground state's band edges weren't searched for again with spin–orbit coupling, so its gap with that may be too wide."], "on_the_method": {"known_error": "Twenty donors' levels were 0.15 eV from measured ones on average, but the seven deeper than 0.1 eV were 0.4 off and the worst 1.4; formation energies were 0.5 eV off for Schottky and Frenkel pairs, nearly all in halides, and a like calculation of neutral oxygen vacancies was 0.8 eV off."}}, "run_times": {"this_property": ["Our DFT code, HSE06 single point with band energies (24 atoms, 30 k-points, bands at 9 k-points): 12 min on 32 vCPUs (AMD EPYC).", "Our DFT code, r²SCAN single point with band energies (24 atoms, 54 k-points, bands at 4 k-points): 23 s on 16 vCPUs (AMD EPYC).", "Our DFT code, r²SCAN DFPT permittivity and Born charges with their ground state (24 atoms, 30 k-points): 36 min on 16 vCPUs (AMD EPYC).", "Our DFT code, r²SCAN DFPT Γ-point phonons with their ground state (24 atoms, 30 k-points): 6.2 h on 16 vCPUs (AMD EPYC).", "pydefect, finite-size charge corrections, 9 runs: 2 to 3 s each on 4 vCPUs (AMD EPYC), summing to 23 s.", "Its runs, timed or not, include those on the perfect crystal, and any on an element, but not those behind its hull of competing phases."]}}